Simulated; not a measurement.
{"formula": "Cr3B4", "space_group": "Immm", "property": "relaxed structure and ground state", "method": {"name": "PBEsol", "program": "VASP 6.6.1", "in_general": "The crystal is relaxed with density functional theory in VASP, a plane-wave PAW code, using PBEsol, a GGA functional, with spin. DFT starts from a learned potential's guess (PET-MAD or PET-OMat) where that lies near the starting structure, and from the starting structure too where the guess goes far. A few collinear magnetic orders are tried wherever a moment survives, and the relaxation keeps the starting symmetry unless such an order lowers it. All this is at 0 K, for perfectly ordered crystals, without zero-point energy, spin–orbit coupling, a Hubbard U or long-range dispersion forces. VASP gives the energies, forces and stresses, and our own optimiser moves the atoms and the cell, with the stress corrected for the finite cutoff."}, "values": {"volume_Å3_per_atom": 7.79, "density_g_per_cm3": 6.07, "formation_energy_eV_per_atom": -0.513, "band_gap_eV": 0.0, "magnetic_order": "none"}, "structure": {"cell": {"a": 2.922, "b": 2.885, "c": 12.933}, "sites": [["Cr", "2a", 0, 0, 0], ["Cr", "4j", 0.5, 0, 0.1862], ["B", "4i", 0, 0, 0.4335], ["B", "4j", 0.5, 0, 0.3597]], "relaxed_in": "PBEsol", "starting_structure": "a measured one from the Crystallography Open Database", "before_relaxation": {"space_group": "Immm", "cell": {"a": 2.952, "b": 2.986, "c": 13.02}, "sites": [["Cr", "2a", 0, 0, 0], ["Cr", "4j", 0.5, 0, 0.1861], ["B", "4i", 0, 0, 0.4351], ["B", "4j", 0.5, 0, 0.3607]]}}, "measured": ["Measured at an unlisted temperature: a = 2.952 Å, b = 2.986 Å and c = 13.020 Å (Acta Chemica Scandinavica, 1961; COD 1511725). The relaxed volume is 5.0% smaller. In the measured cell, the relaxed fractional coordinates put every atom within 0.03 Å of its measured place."], "notes_on_the_results": {"notes": ["Relaxed Cr₃B₄: space group Immm, 7 atoms in the primitive cell, 7.79 Å³ per atom, 6.07 g/cm³", "Neighbours: Cr1 has 12 B (8 at 2.23 and 4 at 2.32 Å) and 8 Cr (4 at 2.82, 2 at 2.88 and 2 at 2.92 Å). Cr2 has 7 B (2 at 2.12, 4 at 2.14 and 1 at 2.24 Å) and 10 Cr at 2.63 to 2.92 Å. B1 has 3 B (1 at 1.72 and 2 at 1.75 Å) and 6 Cr (2 at 2.12 and 4 at 2.23 Å). B2 has 2 B at 1.75 Å (114° apart) and 7 Cr (4 at 2.14, 1 at 2.24 and 2 at 2.32 Å).", "Formation energy: −0.513 eV per atom, from bcc Cr (space group Im-3m) and α-rhombohedral B (space group R-3m).", "Magnetism: no moments. No lower state came from starting with parallel or opposed spins. The first, coarse run had moments, which died in the relaxation.", "Band gap (PBEsol): none, so it is a metal. The density of states at the Fermi level, averaged over about 0.1 eV, is 0.65 per eV per atom."]}, "run_times": {"this_calculation": ["VASP, PBEsol single point, 21 runs: from 19 s (7 atoms, 432 k-points, light settings) to 6.6 min (14 atoms, 240 k-points, spin-polarised, light settings) on 16 vCPUs, summing to 31 min.", "The learned potential PET-OMat, finite-difference Hessian to precondition DFT's relaxation, 3 runs (7 atoms): 10 to 11 s each on 4 vCPUs (AMD EPYC), summing to 31 s.", "VASP, PBEsol relaxation, 3 runs (7 atoms): from 89 s (800 k-points, 3 steps) to 97 s (384 k-points, spin-polarised, 4 steps) on 16 vCPUs, summing to 4.7 min.", "VASP, PBEsol single point with band energies (7 atoms, 800 k-points, bands at 327 k-points): 50 s on 16 vCPUs (AMD EPYC).", "Together these used 9.7 vCPU-hours."]}}